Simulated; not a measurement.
{"formula": "Tl2Te3", "space_group": "Cc", "property": "orbital make-up of the electronic states", "method": {"name": "r²SCAN+rVV10, with Löwdin's projections of the states", "program": "our DFT code", "known_error": "In our tests on 61 crystals, our DFT code and VASP agreed within 0.05 eV on a centre and 1 point on a share nine times in ten, but another choice of orbitals often changes a share by 10 to 60% of itself, and typically moves a centre by 0.1 eV, or by 0.3 for an early metal's d and 0.7 for a metal's p."}, "notes": ["Our DFT code projects the states on free atoms' orbitals, made orthogonal by Löwdin's method, and our own script averages over energy, so counts and shares are approximate.", "A shell's centre is the mean energy of the middle 80% of its filled states, over all its element's atoms, and its marks are the means around their 10% and 90% points. Its count includes its share of the bonds, so a formally empty shell has one too.", "Energies are from the valence-band top, and states are counted down to −17 eV. A shell may have gaps between its marks, so its centre is a mean and needn't be a level. Weight in a distant band can pull a mark far out, and the centre too.", "The shares of the highest filled and the lowest empty state are means over any states that are degenerate with them. Those within 0.3 eV can differ, since a flatter band nearby can outweigh that state.", "The rest of the states lies in shells that aren't named, such as most elements' outer s, or in no orbital, as between the atoms.", "These states are calculated without spin–orbit coupling, which would split Te 5p and Tl 6p.", "The remaining notes are on the crystal's structure and ground state.", "Without spin–orbit coupling, a narrow gap in r²SCAN+rVV10 of a compound of Sb, Te, Hg or Tl can be too wide as well as too narrow.", "With spin–orbit coupling a gap in r²SCAN+rVV10 is usually too narrow, so it needn't be nearer the real one than the gap without."], "structure": {"cell": {"a": 12.005, "b": 6.732, "c": 10.298, "beta": 123}, "sites": [["Tl", "4a", 0, 0.0127, 0], ["Tl", "4a", 0.0747, 0.4112, 0.7403], ["Te", "4a", 0.266, 0.2326, 0.5206], ["Te", "4a", 0.2852, 0.3537, 0.1375], ["Te", "4a", 0.3308, 0.0511, 0.8013]], "relaxed_in": "r²SCAN+rVV10", "starting_structure": "a calculated one from the Materials Project"}, "values": {"filled_shells": {"Tl 6s": {"electrons_per_atom": 1.9, "centre_eV": -5.13, "lower_mark_eV": -6.5, "upper_mark_eV": -1.5}, "Tl 6p": {"electrons_per_atom": 1.1, "centre_eV": null, "lower_mark_eV": null, "upper_mark_eV": -0.9}, "Te 5s": {"electrons_per_atom": 1.8, "centre_eV": -10.96, "lower_mark_eV": -12.8, "upper_mark_eV": -6.9}, "Te 5p": {"electrons_per_atom": 4.1, "centre_eV": -2.48, "lower_mark_eV": -5.9, "upper_mark_eV": -0.6}}, "shares_within_0.3_eV_of_the_valence_band_top_percent": {"Te 5p": 83, "Tl 6s": 7, "Tl 6p": 5, "Te 5s": 2, "the rest": 2}, "shares_within_0.3_eV_of_the_conduction_band_bottom_percent": {"Te 5p": 67, "Tl 6p": 20, "Te 5s": 7, "Tl 6s": 2, "the rest": 4}, "shares_of_the_highest_filled_state_percent": {"Te 5p": 80, "Tl 6s": 12, "Tl 6p": 3, "Te 5s": 3, "the rest": 2}, "shares_of_the_lowest_empty_state_percent": {"Te 5p": 65, "Tl 6p": 24, "Te 5s": 8, "Tl 6s": 1, "the rest": 3}}, "ground_state": {"method": "r²SCAN+rVV10", "program": "our DFT code", "energy_above_hull_meV_per_atom": 43, "magnetic_order": "none"}, "notes_on_the_results": {"notes": ["Part of Tl 6p lies far down, among the s bands, which pull its lower mark down to −11.8 eV, and can pull its centre too, which comes out at −3.97 eV, so neither is given as a value.", "The remaining notes are on the crystal's structure and ground state.", "The crystal lies 43 meV per atom above another structure of this formula, one from the Materials Project in space group C2/c."]}, "run_times": {"this_property": ["Our DFT code, r²SCAN+rVV10 single point with density of states (10 atoms, 6×6×6 k-mesh, 10×10×10 k-mesh for the density of states): 1.8 min on 16 vCPUs (AMD EPYC)."]}}